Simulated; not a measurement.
{"formula": "SrNi2TeO6", "space_group": "R3", "property": "lattice thermal conductivity", "of": {"temperature_K": 300}, "method": {"name": "the phonons' Boltzmann equation with three-phonon, four-phonon and isotope scattering but none by spins, and wave-like tunnelling between branches, on forces from r²SCAN+U", "program": "The DFT code, phono3py 4.13 and FourPhonon 1.3, with our own scripts for the force constants", "known_error": "In our test of r²SCAN near 300 K on 44 crystals that are bonded in three dimensions, it lay typically 13% above single crystals' measured values and 50% above polycrystals', and one in ten was off by a factor of 2. None of those was a metal or a magnet, or held hydrogen."}, "notes": ["The crystal is taken as perfectly ordered, and any mixing of its elements on one kind of site, as in a solid solution, would usually lower the conductivity, and greatly if their masses differ widely.", "The conductivity is a mean over directions, for the perfect lattice as it is at 0 K, whether or not that survives to this temperature.", "The force constants were fitted to the forces in 70 randomly displaced supercells, with Born charges found by perturbation theory with PBEsol+U, on the crystal as relaxed in that, with a U of 6.2 eV on Ni.", "The forces are those of the antiferromagnetic state that was calculated, at 0 K. Heat that the spins carry is left out, and so is their scattering of phonons. That scattering would lower the lattice's part, above all where the spins are disordered. In our test at 300 K, MnF₂, MnO and MnTe, and NiO and Fe₂O₃ with a U, came out at 0.7 to 1.4 times their measured conductivities, but Cr₂O₃ at 3.4 times.", "The strongest bonds set the cubic forces' share, which says little of a loosely held atom.", "The carriers' medians are weighted by the heat that each mode carries, and that of the free path needn't be the product of the other two. These medians follow whichever modes still carry the heat, so more scattering can raise them.", "Branches are counted from the lowest at each wavevector.", "The phonons' mesh has 1,089 wavevectors, and a listed mode's share of the heat is that of all its equivalent wavevectors together. The modes nearest Γ also stand for the longer waves that the mesh misses, so their shares, and those of the lowest frequencies, depend on the mesh.", "Tunnelling between branches is in the conductivity, and is left out of the shares of the heat and of the medians.", "An element's sites are numbered in the order in which the structure lists them.", "The heat capacity and the diffusivity too are the vibrations' alone.", "Wavevectors q are in the reciprocal axes of the conventional cell.", "The values leave out spin–orbit coupling.", "The remaining notes are on the crystal's structure and ground state.", "In our tests on oxides of divalent Mn or Ni, the gap in r²SCAN with a U was mostly too narrow, by up to 1.8 eV.", "r²SCAN+U can choose the wrong magnetic order, or give one to a crystal that really has none."], "values": {"conductivity_W_per_m_K": 4.8, "conductivity_by_axis_W_per_m_K": {"a": 5.2, "b": 5.2, "c": 4.0}, "isotopically_pure_conductivity_W_per_m_K": 4.8, "conductivity_in_100_nm_grains_W_per_m_K": 3.0, "conductivity_by_axis_within_one_100_nm_grain_W_per_m_K": {"a": 3.3, "b": 3.3, "c": 2.4}, "frequency_below_which_heat_is_carried_in_100_nm_grains_cm-1": {"50%": 72, "90%": 163}, "percent_of_heat_by_the_lowest_three_branches_in_100_nm_grains": 82, "lattice_thermal_diffusivity_mm2_per_s": 1.8, "isochoric_heat_capacity_MJ_per_m3_K": 2.74, "heat_carriers": {"median_free_path_nm": 47, "median_speed_km_per_s": 3.2, "median_lifetime_ps": 12, "percent_of_heat_capacity_that_carries_half_the_heat": 0.45}, "frequency_below_which_heat_is_carried_cm-1": {"50%": 57, "90%": 131}, "percent_of_heat_by_frequency_cm-1": {"0 to 40": 21, "40 to 60": 32, "60 to 80": 16, "80 to 100": 13, "100 to 120": 7, "120 to 140": 2, "140 to 160": 2, "160 to 180": 2, "180 to 200": 1, "over 200": 4}, "percent_of_heat_by_branch": {"1": 17, "2": 36, "3": 35, "4": 2, "5": 2, "6": 1, "7 to 30": 6}, "modes_that_carry_the_most_heat": [{"branch": 3, "at": "q = (1/11, 0, 0)", "equivalent_wavevectors": 6, "frequency_cm-1": 43, "speed_km_per_s": 6.4, "lifetime_ps": 30, "percent_of_heat": 8.2}, {"branch": 2, "at": "q = (1/11, 0, 0)", "equivalent_wavevectors": 6, "frequency_cm-1": 23, "speed_km_per_s": 3.5, "lifetime_ps": 74, "percent_of_heat": 6.3}, {"branch": 3, "at": "q = (0, 0, 1/3)", "equivalent_wavevectors": 2, "frequency_cm-1": 44, "speed_km_per_s": 5.4, "lifetime_ps": 48, "percent_of_heat": 4.5}, {"branch": 2, "at": "q = (1/11, 0, 1/3)", "equivalent_wavevectors": 6, "frequency_cm-1": 34, "speed_km_per_s": 3.2, "lifetime_ps": 49, "percent_of_heat": 3.6}, {"branch": 3, "at": "q = (1/11, 0, 1/3)", "equivalent_wavevectors": 6, "frequency_cm-1": 59, "speed_km_per_s": 5.7, "lifetime_ps": 14, "percent_of_heat": 3.1}, {"branch": 2, "at": "q = (0, 1/11, 1/3)", "equivalent_wavevectors": 6, "frequency_cm-1": 35, "speed_km_per_s": 3.4, "lifetime_ps": 34, "percent_of_heat": 2.7}, {"branch": 1, "at": "q = (0, 1/11, 1/3)", "equivalent_wavevectors": 6, "frequency_cm-1": 33, "speed_km_per_s": 3.2, "lifetime_ps": 37, "percent_of_heat": 2.7}, {"branch": 3, "at": "q = (1/11, 1/11, 0)", "equivalent_wavevectors": 6, "frequency_cm-1": 72, "speed_km_per_s": 6.0, "lifetime_ps": 12, "percent_of_heat": 2.4}], "heat_capacity_weighted_anharmonic_linewidth_percent_of_frequency": 2.1, "cubic_forces_at_classical_thermal_displacements_percent_of_harmonic": 15, "four_phonon_percent_of_heat_carrying_phonons_scattering": 6, "tunnelling_percent_of_conductivity": 5}, "structure": {"cell": {"a": 5.36, "c": 14.193}, "sites": [["Sr", "3a", 0, 0, 0], ["Ni", "3a", 0, 0, 0.2545], ["Ni", "3a", 0, 0, 0.4566], ["Te", "3a", 0, 0, 0.7701], ["O", "9b", 0.0042, 0.5627, 0.0283], ["O", "9b", 0.0188, 0.3865, 0.5157]], "relaxed_in": "r²SCAN+U (U = 2.4 eV on Ni)", "starting_structure": "a calculated one from the Open Quantum Materials Database"}, "ground_state": {"method": "r²SCAN+U", "program": "dft", "energy_above_hull_meV_per_atom": 81, "magnetic_order": "antiferromagnetic"}, "notes_on_the_results": {"notes": ["The conductivity would be 7% higher without four-phonon scattering, and unchanged in the relaxation-time approximation.", "Our own correction for the longest sound waves, which phono3py's mesh samples poorly, gives 15% of the conductivity.", "The grains' walls are taken to scatter every phonon. The conductivity in grains includes 0.24 W/(m K) of tunnelling, which was calculated again with the walls' scattering added to the modes' widths. The values by axis within one grain include tunnelling.", "Tunnelling isn't calculated again for the mean values without four-phonon scattering and with one isotope of each element, but is held at 0.23 W/(m K).", "By the fitted force constants, the lowest optical mode at Γ is 135 cm⁻¹, moving the atoms mostly along c, with 75% of its kinetic energy on Sr and 15% on Ni (10% on Ni2); and the lowest mode of the waves that double the cell, at q = (1/2, 0, 1/2), is 74 cm⁻¹, with 50% of its kinetic energy on Sr, 21% on Te, 18% on O (14% on O1) and 11% on Ni. A mode can be low because its atoms are heavy, so these shares needn't show which atom is held most loosely.", "A separate calculation of its harmonic spectrum, by frozen waves, found no imaginary mode at its own wavevectors.", "The remaining notes are on the crystal's structure and ground state.", "The crystal lies 81 meV per atom above another structure of this formula, one from our own calculations in space group C2/m."]}, "run_times": {"this_property": ["Drawing of randomly displaced supercells: 2 s on 4 vCPUs (AMD EPYC).", "r²SCAN+U single point, 74 runs (spin-polarised): from 14 s (60 atoms, 6 k-points) to 93 s (80 atoms, 2×2×2 k-mesh) on 16 vCPUs, summing to 46 min.", "PBEsol+U single point (20 atoms, 49 k-points, spin-polarised): 11 s on 4 vCPUs (Intel Xeon).", "PBEsol+U single point (20 atoms, 196 k-points, spin-polarised): 13 s on 16 vCPUs (Intel Xeon).", "PBEsol+U relaxation (20 atoms, 49 k-points, spin-polarised, 6 steps): 10 s on 16 vCPUs (AMD EPYC).", "PBEsol+U single point with band energies, 2 runs (20 atoms, 196 k-points, spin-polarised): 13 s (bands at 10 k-points) and 22 s (bands at 46 k-points) on 16 vCPUs (AMD EPYC).", "PBEsol+U DFPT permittivity and Born charges with their ground state (20 atoms, 64 k-points, further k-points of its own for the field's response, spin-polarised): 48 s on 16 vCPUs (Intel Xeon).", "phono3py and FourPhonon, phonon Boltzmann transport with three-phonon scattering and randomly sampled four-phonon processes, after a fit of force constants to given forces (10 atoms, 1,089 three-phonon q-points): 3.6 min on 16 vCPUs (Intel Xeon).", "Together these used 14 vCPU-hours."]}}